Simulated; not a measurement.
{"formula": "LaPdAg2In4", "space_group": "R-3m", "property": "optical response and colour of a metal", "method": {"name": "r²SCAN", "program": "dft", "known_error": "In our tests on 21 metals, its reflectance near 633 nm missed the measured one by 4 percentage points in the median, but by 19 to 28 in copper, TiN and AuAl₂, and in an earlier test by 38 in VN."}, "notes": ["The spectrum is that of independent particles, without local fields or spin–orbit coupling. The free electrons' damping isn't calculated, but taken as 0.1 eV. The transitions between bands are smeared by 0.1 eV, and their lifetimes, which would smooth peaks and dips, are left out.", "A reflectance is a flat surface's at normal incidence, and the colour is that of its mirror reflection in daylight. They and ε are means over polarisations. The film is free-standing and has that mean ε, and the sunlight is AM1.5G. The sphere is far smaller than the wavelength, and a value for a range is a mean over photon energy. The dip is the lowest clear local minimum from 390 to 750 nm, and its place is only rough.", "r²SCAN puts the filled d bands of Ag too high, so any transitions from them begin too low, in a true metal by some tenths of an eV. r²SCAN misplaces the f levels of La, so the transitions from or to them are unreliable.", "The lowest plasmon is taken as the first energy at which ε₁ rises through zero with an ε₂ under 2, or under 5 if that zero is sharp. The strongest peak of energy loss can lie far higher. Over 8 eV ε₁ often grazes zero, so the plasmon can be many eV wide, and another zero could have counted. Its energy hasn't been tested against measurement."], "values": {"unscreened_plasma_energy_of_free_electrons_eV": 4.79, "least_unscreened_plasma_energy_over_polarisations_eV": 3.71, "polarisation_of_plasmon_and_onset": "across c", "lowest_plasmon_eV": 11.32, "interband_onset_eV": null, "reflectance_percent": {"450 nm": 57, "550 nm": 58, "633 nm": 60, "650 nm": 59}, "permittivity_at_633_nm": {"ε1": -4.2, "ε2": 24}, "dip_in_reflectance": {"wavelength_nm": 420, "reflectance_percent": 55}, "interband_ε2": {"0.5 eV": 71, "0.75 eV": 38, "1 eV": 24, "1.25 eV": 24, "1.5 eV": 20, "2 eV": 23, "3 eV": 14, "5 eV": 5.6}, "plasmonic_quality_−ε1/ε2_at_633_nm": 0.17, "colour_CIELAB": {"L*": 81, "a*": 2, "b*": 2, "C*": 3}, "sunlight_absorbed_by_an_opaque_piece_percent": 38, "daylight_through_a_10_nm_film_percent": 22, "width_of_hyperbolic_range_eV": 0.0, "absorption_of_a_small_sphere_in_water_um2_per_um3": {"400 to 700 nm": 15, "700 to 1350 nm": 5.8}, "mean_interband_ε2_from_800_to_2500_nm": 31}, "structure": {"cell": {"a": 4.675, "c": 28.526}, "sites": [["La", "3a", 0, 0, 0], ["Pd", "3b", 0, 0, 0.5], ["Ag", "6c", 0, 0, 0.2413], ["In", "6c", 0, 0, 0.1321], ["In", "6c", 0, 0, 0.4002]], "relaxed_in": "r²SCAN", "starting_structure": "a calculated one from the Alexandria database"}, "ground_state": {"method": "r²SCAN", "program": "dft", "energy_above_hull_meV_per_atom": 101, "magnetic_order": "none"}, "notes_on_the_results": {"notes": ["The free electrons' plasma energy is 4.79 eV (5.2 across c and 3.7 along c). The plasmon is given for light polarised across c, where the crystal conducts best. That polarisation's ε₁ first rises through zero at 1.56 eV, but with an ε₂ of 22 that is too damped to count as a plasmon. The lowest zero that is sharp, or has little loss, is the plasmon at 11.32 eV.", "For light polarised across c, the ε₂ of the transitions between bands is already over 1 at 0.3 eV, the lowest energy that is looked at, so no onset is given. A clear window, in which it stays under 1 just above the plasmon, is looked for only where the plasmon lies under 5 eV.", "At 633 nm, depending on the polarisation, it reflects 61% across c and 57% along c, a contrast of 4 points.", "The absorption of a small sphere of it in water has no strong, clear peak between 0.5 and 5 eV, but rises to 95 μm² per μm³ by 5 eV. The sphere's plasmon needs ε₁ near −3.5 and a small ε₂.", "From 1.66 eV to 1.72 eV, ε₁ is negative for one polarisation and positive for another. But to count as hyperbolic it has to be larger in size than ε₂ in both, and no such range is 0.05 eV wide. Within that stretch it comes nearest at 1.68 eV, where ε is −0.31 + 25i across c and 0.34 + 23i along c."]}, "run_times": {"this_property": ["r²SCAN single point with independent-particle optics (8 atoms, 392 k-points, 129 bands, k·p interpolation between the k-points): 1.8 min on 4 vCPUs (Intel Xeon)."]}}